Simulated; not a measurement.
{"material": "amorphous Ge₃₂Si₁₈Te₅₀", "family": "selector and phase-change alloys", "design": {"base": "Te", "second": "Si", "second_percent": 18, "third": "Ge", "third_percent": 32, "fourth": null, "fourth_percent": 0}, "nominal_atomic_percent": {"Ge": 32.0, "Si": 18.0, "Te": 50.0}, "method": "A learned potential (a NEP) cooled 6 melts of about 100 atoms (starting temperature 1200 K) at 0.7 K/ps, under 0.3 GPa, and another, PET-MAD, annealed them. r²SCAN+rVV10 then relaxed each glass's atoms and volume at 0 K. The melts were cooled under a load, which was chosen to bring six trial glasses near their measured densities. So fast a quench leaves more disorder than a real glass has, and the composition may really crystallise or unmix. VASP then calculated the cells in r²SCAN+rVV10 at one k-point, without spin. A cell counts as relaxed if no force is over 0.15 eV/Å. A learned potential proposes how the ions follow a strain or a field, and directions in which it slides are pinned. That can leave one cell's modulus a fifth too high. The moduli are Voigt's averages, an upper bound. Neighbours are counted within 0.4 Å of the sum of their covalent radii but not across four-membered rings, and their means are over the atoms. The mean bond length averages each kind of bond's median. The formation energy is from the elements' crystals and molecules, whose runs had their own cutoff and k-meshes, with no correction. The electrons' responses are plain r²SCAN's. The spectrum is of independent electrons on a finer mesh, with the empty bands raised by HSE06's shift. Tauc's line is fitted where α is 100,000 to 400,000 per cm. The index is at 1550 nm, from that spectrum alone. The index leaves out the defects' absorption, below the Tauc gap or under 0.25 eV in r²SCAN. A nearly gapless cell's index can be a fifth from the others'.", "check_against_measurements": {"summary": "Against measurements on chalcogenide films and glasses, this method's mean error, and its root-mean-square error in a change, were: density 3% low and 4% (32 cases, and 1 with no value); Young's modulus 14% low and 20% (32 cases); index 7% high and 11% (18 cases); dielectric constant κ 4% high and 24% (8 cases, and 2 with no value); Tauc gap 22% low and 29% (27 cases). Over amorphous materials of all sorts, they were 1% high and 2% for 50 bond lengths, and 1% high and 13% for 53 coordination numbers. Between like materials the Tauc gap did no better than predicting no change. There were too few cases to judge dielectric constant κ. No formation energy or thermal conductivity was compared.", "properties": {"density": {"bar": "met", "least_change_taken_as_resolved": "10%"}, "Young's modulus": {"bar": "missed, with an error in a change of 20%, against a bar of 13% and 44% for predicting no change", "least_change_taken_as_resolved": "22%"}, "refractive index": {"bar": "missed, with an error in a change of 11%, against a bar of 3.5% and 22% for predicting no change", "least_change_taken_as_resolved": "13%"}, "mean bond length": {"bar": "missed, with an error in a change of 2.7% among films, against a bar of 2% and 22% for predicting no change", "least_change_taken_as_resolved": "4%"}, "mean coordination number": {"bar": "missed, with an error in a change of 13% (15% among films), against a bar of 10% and 69% for predicting no change", "least_change_taken_as_resolved": "17%"}}, "failed": {"Tauc gap, between like materials": "an error in a change of 29%, against a bar of 9% and 24% for predicting no change"}}, "remarks": ["Tauc's line is fitted to the cells' mean r²SCAN spectrum of independent electrons, raised by that much, where α is 100,000 to 400,000 cm⁻¹."], "density_g_per_cm3": {"mean": 4.925, "standard_error": 0.027, "cells": 6}, "youngs_modulus_gpa": {"mean": 28.884, "standard_error": 1.068, "cells": 6}, "refractive_index": {"mean": 4.031, "standard_error": 0.115, "cells": 4}, "static_dielectric_constant": {"mean": 19.817, "standard_error": 1.405, "cells": 3}, "tauc_gap_ev": {"mean": 0.734, "standard_error": 0.046, "cells": 4}, "mean_coordination": {"mean": 3.0, "standard_error": 0.012, "cells": 6}, "mean_bond_length_angstrom": {"mean": 2.586, "standard_error": 0.003, "cells": 6}, "formation_energy_ev_per_atom": {"mean": 0.066, "standard_error": 0.003, "cells": 6}, "reuss_lower_bound_on_youngs_modulus_gpa": 26.456, "neighbours": {"Ge": {"Ge": {"number": 1.031, "median_distance_angstrom": 2.534}, "Si": {"number": 0.464, "median_distance_angstrom": 2.43}, "Te": {"number": 2.146, "median_distance_angstrom": 2.685}}, "Si": {"Ge": {"number": 0.824, "median_distance_angstrom": 2.43}, "Si": {"number": 0.852, "median_distance_angstrom": 2.353}, "Te": {"number": 2.324, "median_distance_angstrom": 2.537}}, "Te": {"Ge": {"number": 1.373, "median_distance_angstrom": 2.685}, "Si": {"number": 0.837, "median_distance_angstrom": 2.537}, "Te": {"number": 0.02, "median_distance_angstrom": 2.796}}}, "spectrum": {"note": "Near and below the gap it includes the defect states that so fast a quench leaves.", "photon_energy_ev": [0.2, 0.7, 1.2, 1.7, 2.2, 2.7, 3.2, 3.7], "epsilon_2": [0.0, 2.067, 4.464, 7.427, 9.909, 12.118, 13.495, 13.726]}, "notes_on_the_results": {"remarks": ["Cell 4 gave no ions' response. The learned potential, which proposes the ions' moves, kept sliding into other minima.", "HSE06's highest filled and lowest empty levels at Γ, which may be a defect's, lie 0.81, 0.83, 0.74, 0.86 eV apart in the cells. It puts the six levels on each side of the gap 0.32 eV further apart, on average, than r²SCAN does.", "The cells' own indices are 3.826, 4.053, 4.335, 3.909, and those cells' mean density is 4.914 g/cm³.", "These cells' mean spectrum absorbs at the index's wavelength (α is about 40,000 cm⁻¹), so that figure is the real part."]}, "run_times": ["melt and quench on a learned NEP in LAMMPS, and an anneal on PET-MAD-S 1.6, 6 runs (100 atoms): 1,030 to 1,417 s each on 4 vCPUs (AMD EPYC).", "r²SCAN+rVV10 relaxation in VASP, 6 runs (100 atoms): 478 to 1,550 s each on 16 vCPUs (AMD EPYC, Intel Xeon).", "r²SCAN response to a field in VASP, 4 runs (100 atoms): 1,696 to 3,803 s each on 16 vCPUs (AMD EPYC).", "r²SCAN+rVV10 force constants in VASP, 3 runs (100 atoms): 576 to 745 s each on 16 vCPUs (AMD EPYC).", "r²SCAN+rVV10 elastic constants in VASP, 6 runs (100 atoms): 666 to 1,957 s each on 16 vCPUs (AMD EPYC, Intel Xeon).", "HSE06 levels in VASP, 4 runs (100 atoms): 152 to 185 s each on 16 vCPUs (AMD EPYC).", "r²SCAN optical spectrum in VASP, 4 runs (100 atoms): 386 to 479 s each on 16 vCPUs (AMD EPYC).", "r²SCAN+rVV10 force constants in VASP, with no result: 339 s on 16 vCPUs (AMD EPYC)."]}